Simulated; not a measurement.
{"formula": "Ta2PtTe7", "space_group": "C2/m", "property": "electric field gradients and quadrupole couplings", "method": {"name": "r²SCAN+rVV10", "program": "dft", "known_error": "These runs use's own PAW data, which differ from the ground state's."}, "notes": ["The gradients are for atoms at rest. Vzz is the tensor's principal value of largest size. A coupling is the size of eQVzz/h, for the isotope's tabulated quadrupole moment Q (Stone, IAEA, INDC(NDS)-0833, 2021). A site's number counts its element's sites in the structure's order.", "Spin–orbit coupling is left out, which can move the gradients at and beside Pt, Ta and Te. In our tests it moved some heavy elements' by next to nothing, and Bi's in Bi₂Se₃ by over half.", "We haven't compared a gradient at Pt with measurement, so the known error doesn't cover it."], "caution": "Some of these results are doubtful; see the notes after them.", "values": {"sites": {"Pt": {"Vzz_1e21_V_per_m2": 5.19, "asymmetry": 0.95, "Vzz_axis": "at 60° to its shortest bond (to Te)"}, "Ta1": {"Vzz_1e21_V_per_m2": -17.2, "asymmetry": 0.46, "isotope": "181Ta", "quadrupole_coupling_size_MHz": 1322, "highest_NQR_line_MHz": 277}, "Ta2": {"Vzz_1e21_V_per_m2": -6.47, "asymmetry": 0.73, "isotope": "181Ta", "quadrupole_coupling_size_MHz": 496, "highest_NQR_line_MHz": 100}, "Te1": {"Vzz_1e21_V_per_m2": 17.7, "asymmetry": 0.25}, "Te2": {"Vzz_1e21_V_per_m2": 54.7, "asymmetry": 0.16}, "Te3": {"Vzz_1e21_V_per_m2": -12.6, "asymmetry": 0.71}, "Te4": {"Vzz_1e21_V_per_m2": -34.2, "asymmetry": 0.17}, "Te5": {"Vzz_1e21_V_per_m2": -16.2, "asymmetry": 0.7}, "Te6": {"Vzz_1e21_V_per_m2": 27.5, "asymmetry": 0.48}, "Te7": {"Vzz_1e21_V_per_m2": -35.6, "asymmetry": 0.08}}}, "structure": {"cell": {"a": 15.624, "b": 3.766, "c": 20.128, "beta": 110.53}, "sites": [["Pt", "4i", 0.1897, 0, 0.2029], ["Ta", "4i", 0.2693, 0, 0.9052], ["Ta", "4i", 0.3503, 0, 0.6054], ["Te", "4i", 0.0245, 0, 0.4155], ["Te", "4i", 0.0689, 0, 0.2861], ["Te", "4i", 0.1463, 0, 0.9852], ["Te", "4i", 0.2384, 0, 0.6975], ["Te", "4i", 0.2964, 0, 0.448], ["Te", "4i", 0.3501, 0, 0.1775], ["Te", "4i", 0.4248, 0, 0.8772]], "relaxed_in": "r²SCAN+rVV10", "starting_structure": "a guess, made by putting other elements into another crystal's structure, and relaxing or resizing it with learned potentials"}, "ground_state": {"method": "r²SCAN+rVV10", "program": "dft", "energy_above_hull_meV_per_atom": 8, "magnetic_order": "none"}, "notes_on_the_results": {"notes": ["By Löwdin's projections in the DFT code, Pt's d orbitals hold 8.94 electrons, and dxy + dx²−y² − (dxz + dyz)/2 − dz² is +0.01, with z along the axis of Vzz. These counts move charge from anions to cations, so they compare only between sites with like neighbours, and to about 0.03 electron. A positive imbalance makes Vzz more positive, but uneven p orbitals, which aren't counted, often outweigh it.", "The gradient at Pt is what is left of large parts that cancel.", "At Ta1, Ta2, Te1, Te2, Te3, Te4, Te5, Te6 and Te7, a coarser mesh of k-points may change the gradient by up to a quarter, or by 0.04 × 10²¹ V/m² where it is small.", "Where the asymmetry is near 1, Vzz's sign and axis say little."]}, "run_times": {"this_property": ["r²SCAN+rVV10 single point with electric field gradients (20 atoms, 441 k-points): 66 s on 16 vCPUs (Intel Xeon).", "r²SCAN+rVV10 single point with electric field gradients on a coarser k-mesh as a check (20 atoms, 225 k-points): 38 s on 16 vCPUs (Intel Xeon).", "r²SCAN+rVV10 single point (20 atoms, 225 k-points): 55 s on 16 vCPUs (AMD EPYC).", "Together these used 42 vCPU-minutes."]}}